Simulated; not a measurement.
{"formula": "SrMnZrN3", "space_group": "P2_1/m", "property": "magnetic ordering temperature, exchange couplings and magnons", "method": {"name": "r²SCAN linear response, with a classical Monte Carlo", "program": "The DFT code and UppASD 6.0.2"}, "notes": ["The spins are turned slightly, with all the electrons free to relax, and the energy is mapped on E = −Σ J e·e over pairs of unit vectors, so a positive J favours parallel spins.", "The Curie–Weiss temperature is much rougher than an ordering temperature, and can have the wrong sign where couplings compete.", "A coupling's neighbours are the number of such pairs that an atom of its first site has, on average.", "With the same couplings, quantum spins S would have mean-field and Curie–Weiss temperatures (S + 1)/S times as large as these classical ones.", "The remaining notes are on the crystal's structure and ground state.", "r²SCAN can choose the wrong magnetic order, or give one to a crystal that really has none."], "caution": "Some of these results are doubtful; see the notes after them.", "values": {"neel_temperature_K": 190, "mean_field_temperature_K": 1120, "curie_weiss_temperature_K": -1570, "model_keeps_the_order": true, "magnon_bandwidth_meV": 164, "mean_spins_with_what_they_induce_μB": {"Mn": 3.19}, "chief_couplings": [{"pair": "Mn–Mn", "distance_Å": 2.49, "neighbours": 2, "spins": "opposed", "J_meV": -169.3}, {"pair": "Mn–Mn", "distance_Å": 3.46, "neighbours": 2, "spins": "parallel", "J_meV": -23.8}, {"pair": "Mn–Mn", "distance_Å": 6.8, "neighbours": 2, "spins": "opposed", "J_meV": -2.1}, {"pair": "Mn–Mn", "distance_Å": 6.91, "neighbours": 2, "spins": "parallel", "J_meV": -6.9}, {"pair": "Mn–Mn", "distance_Å": 9.05, "neighbours": 2, "spins": "opposed", "J_meV": -1.7}]}, "structure": {"cell": {"a": 7.063, "b": 3.457, "c": 7.799, "beta": 103.68}, "sites": [["Sr", "2e", 0.1831, 0.25, 0.1943], ["Mn", "2e", 0.0874, 0.25, 0.6041], ["Zr", "2e", 0.6532, 0.25, 0.1405], ["N", "2e", 0.1306, 0.25, 0.8536], ["N", "2e", 0.5574, 0.25, 0.8638], ["N", "2e", 0.8343, 0.25, 0.4409]], "relaxed_in": "r²SCAN", "starting_structure": "a calculated one from the Alexandria database"}, "ground_state": {"method": "r²SCAN", "program": "dft", "energy_above_hull_meV_per_atom": 86, "magnetic_order": "antiferromagnetic"}, "notes_on_the_results": {"notes": ["In this calculation it is an insulator, with a gap of 0.29 eV. That is judged on a k-mesh, between whose points so narrow a gap may close.", "All of one atom's couplings add up to: Mn +290 meV. In such a sum each counts as positive where it favours this order. The model fades them out between 7 and 14 Å, and each sum is of the faded ones, though the chief couplings are given whole. In the model, parallel spins lie 348 meV per spin above this order, with the structure held.", "In the model this order is stable against every small turn, so no spiral, canting or other order lies lower.", "The order's stiffness depends on distant couplings, which fade out of the model between 7 and 14 Å, so the Monte Carlo's figure is rough.", "The magnons are from linear spin-wave theory without anisotropy, and long waves travel at 43 km/s in the fastest direction and 19 in the slowest. But the long waves depend too much on distant couplings for that to be given as a value.", "The response is on a k-mesh of 150 points, with a smearing of 0.05 eV.", "For Cr, Mn, Fe and Ni, r²SCAN's couplings are usually too strong (judging by Alaei et al., arXiv:2504.15764). Classical spins order too low, which partly hides that in the temperature.", "The remaining notes are on the crystal's structure and ground state.", "Calculated moments can open a gap as narrow as this crystal's in one that is really a metal, as r²SCAN's do in TaSe₂, though a real gap may also be wider."]}, "run_times": {"this_property": ["r²SCAN single point (12 atoms, 80 k-points, spin-polarised, light settings): 19 s on 4 vCPUs (AMD EPYC).", "r²SCAN single point with exchange couplings (12 atoms, 150 k-points, spin-polarised): 2.6 min on 16 vCPUs (Intel Xeon).", "UppASD, classical Heisenberg Monte Carlo temperature scan with the model's ground state and spin waves (2 spins and 124 couplings per cell, supercells of some thousands of spins): 1.7 min on 2 vCPUs (AMD EPYC).", "Together these used 47 vCPU-minutes."]}}